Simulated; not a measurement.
{"formula": "CsSbH2Cl8", "space_group": "P-1", "property": "point defect", "of": {"defect": "O on Cl's site", "site": ["Cl", "2i", 0.2154, 0.1492, 0.5417]}, "method": {"name": "r²SCAN+rVV10 supercell at one k-point, searched from several starting structures in PBEsol, corrected for its size, and set against HSE06's band edges", "program": "VASP 6.6.1, with our DFT code for the band edges and the permittivity, and pydefect 0.10.1 for the correction", "known_error": "Twenty-four acceptors' levels were 0.26 eV from measured ones on average, and mostly too deep; formation energies were 0.5 eV off for Schottky and Frenkel pairs, nearly all in halides, and a like calculation of neutral oxygen vacancies was 0.8 eV off."}, "notes": ["Charges from +3 to −1 were calculated, in a supercell of 48 atoms whose images lie 10.8 Å apart. There, at one mean-value k-point, away from Γ, VASP relaxed 18 defect structures with PBEsol, and then, with r²SCAN+rVV10, the best at each charge that the defect held. A relaxation stops, often at its first step in the second functional, once it is predicted to gain under 4 meV more in the first or 8 meV in the second, and that gain is counted. One that runs out of steps may have up to 50 meV left. The size correction (after Kumagai and Oba) uses a static permittivity of 4.1 to 5.5 by axis. Of three sites it is on the one that is lowest at a charge of −1, by 0.94 and 1.02 eV in PBEsol. Its other charges were started only there, and on another site its levels may differ. Of the four sites that Cl has, only three were calculated.", "Only the nearest neighbours are listed, so longer bonds may be left out.", "The remaining notes are on the crystal's structure and ground state.", "The gap of a halide in r²SCAN+rVV10 is typically 25 to 35% too narrow, by our tests."], "caution": "Some of these results are doubtful; see the notes after them.", "structure": {"cell": {"a": 6.291, "b": 6.366, "c": 8.009, "alpha": 75.46, "beta": 82.4, "gamma": 81.78}, "sites": [["Cs", "1a", 0, 0, 0], ["Sb", "1g", 0, 0.5, 0.5], ["H", "2i", 0.3918, 0.1917, 0.2722], ["Cl", "2i", 0.1089, 0.5453, 0.7629], ["Cl", "2i", 0.2154, 0.1492, 0.5417], ["Cl", "2i", 0.3016, 0.6706, 0.3413], ["Cl", "2i", 0.4527, 0.2182, 0.1073]], "relaxed_in": "r²SCAN+rVV10", "starting_structure": "a calculated one from the Alexandria database"}, "values": {"stable_charges": null, "transition_levels": null, "formation_energy_with_fermi_level_at_valence_band_top_eV": null, "formation_energy_with_fermi_level_in_mid_gap_eV": null}, "ground_state": {"method": "r²SCAN+rVV10", "program": "our DFT code", "energy_above_hull_meV_per_atom": 10, "magnetic_order": "none"}, "notes_on_the_results": {"notes": ["The band edges are HSE06's, by our DFT code, 3.4 eV apart. Aligned by the mean electrostatic potential, HSE06's valence-band top lies 0.62 eV below r²SCAN+rVV10's, and its conduction-band bottom 0.31 eV above r²SCAN+rVV10's, whose gap is 2.46 eV with the supercell's settings. These values leave out spin–orbit coupling, which hardly changes the ground state's gap. Unless it is said below, a deep level stays put while those edges move, so its depth changes by that edge's shift.", "The defect's levels aren't settled, since at a charge of +3 the whole cell rearranged. Started from the same rearrangement, the perfect supercell gains nothing that matters in PBEsol, so the rearrangement is the defect's own, and reaches too far for this cell.", "The study goes on without counting those runs of the defect, so none of the numbers below is settled. That leaves no calculated state at a charge of +3, though one there may be stable. It may lie far lower, so any formation energy below may be far too high, and any charge beyond those that were calculated is a guess. As the Fermi level rises through the gap, the defect's charge goes from +1 to 0, then −1. (+1/0) lies 1.25 eV above the valence-band top and 2.14 eV below the conduction-band bottom. (0/−1) lies 1.98 eV above the valence-band top and 1.42 eV below the conduction-band bottom. A missing state could only deepen the acceptor level.", "At a charge of −1, it has 1 H at 1.01 Å and 1 Sb at 1.93 Å, where Cl had 1 H at 2.26 Å and 1 Sb at 2.41 Å, and lies 0.4 Å off the site, and one H atom has moved 1.2 Å towards the defect's site. At a charge of 0, with one unpaired electron and 92% of the atoms' spin on two Cl, it has 1 H at 0.99 Å and 1 Sb at 1.95 Å, where Cl had 1 H at 2.26 Å and 1 Sb at 2.41 Å, and lies 0.6 Å off the site, and one H atom has moved 1.8 Å towards the defect's site. At a charge of +1, it has 1 H at 0.95 Å and 1 Sb at 1.96 Å, where Cl had 1 H at 2.26 Å and 1 Sb at 2.41 Å, and lies 0.8 Å off the site, and one H atom has moved 2.2 Å towards the defect's site, and two Cl have formed a bond of 2.09 Å.", "Formation energy, not settled: 2.36 eV with the Fermi level in mid-gap (1.11 eV at the valence-band top and 0.95 eV at the conduction-band bottom), with chemical potentials, counted from the elements at 0 K, of −2.16 eV for O and −0.55 eV for Cl, in equilibrium with H₂ gas at 1000 K and 1 bar, solid HCl from the Materials Project and solid (H₃O)Cl from the Materials Project. By these energies the crystal can't form from Cl₂ and H₂ at 1000 K and 1 bar (−1.20 eV for Cl and −0.71 eV for H), so, of the growths that its competing phases allow, the one that needs the least of those gases is taken, whether or not it is the best. These energies put the crystal 10 meV per atom above its competing phases of other formulas, which is within the functional's error, so it is taken as level with them, which narrows the chemical potentials' range or fixes them.", "At a charge of −1 the defect can capture a hole from the valence-band top, which frees 1.98 eV. Its luminescence isn't settled, since its levels aren't, so these numbers are only for information. The atoms then move, by 9.3 amu^½ Å in mass-weighted distance, and give 0.63 eV to phonons, so the emission peaks at 1.35 eV. Of that relaxation, 0.21 eV is the correction for the cell's size, mostly for the ions' polarisation beyond it. The motion and its forces are only those within the cell. By the forces that set off that motion, the phonons' mean energy is 84 meV, and so the Huang–Rhys factor is 7.5. That makes the band 0.54 eV wide at half its height in the cold, and 0.56 eV at 300 K. The two states' parabolas cross 0.72 eV up, which is the classical barrier to capture without light. Any error in HSE06's gap passes into these energies.", "At a charge of +3 at least one starting structure didn't settle, or rearranged the whole cell, and is left out.", "These further numbers aren't settled. A state at a charge of +3 isn't counted, since the whole cell rearranged. If it is counted, then by r²SCAN+rVV10's own states, at +3, +1, 0 and −1, the uncounted state at a charge of +3 misses being stable by 1.23 eV."]}, "run_times": {"this_property": ["Our DFT code, r²SCAN single point (12 atoms, 45 k-points): 7 s on 4 vCPUs (AMD EPYC).", "Our DFT code, r²SCAN single point (12 atoms, 144 k-points): 7 s on 16 vCPUs (AMD EPYC).", "Our DFT code, r²SCAN single point with band energies, 2 runs (12 atoms, 45 k-points): 6 s (bands at 145 k-points) and 8 s (bands at 67 k-points) on 16 vCPUs.", "Our DFT code, r²SCAN single point with band energies, 2 runs (12 atoms): 24 s (45 k-points, bands at 30 k-points) and 31 s (75 k-points, bands at 4 k-points) on 4 vCPUs (Intel Xeon).", "Our DFT code, HSE06 single point with band energies (12 atoms, 45 k-points, bands at 6 k-points): 2.8 min on 16 vCPUs (Intel Xeon).", "Our DFT code, r²SCAN DFPT Γ-point phonons, permittivity and Born charges with their ground state (12 atoms, 60 k-points, further k-points of its own for the field's response): 40 s on 16 vCPUs (AMD EPYC).", "pydefect, finite-size charge corrections, 20 runs: 2 to 3 s each on 4 vCPUs (AMD EPYC), summing to 46 s.", "Its runs, timed or not, include those on the perfect crystal, and any on an element, but not those behind its hull of competing phases."]}}